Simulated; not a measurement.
{"formula": "MnNi2RhN", "space_group": "P4/mmm", "property": "electric field gradients and quadrupole couplings", "method": {"name": "r²SCAN", "program": "our DFT code", "known_error": "In our tests on 74 crystals, none a known magnet or with a U, 83 quadrupole couplings lay typically 10% from the measured ones, but small ones can be far off, and in four salts with nearly degenerate d orbitals Fe's Mössbauer splittings were mostly 1.6 to 3 times too large."}, "notes": ["The gradients are for atoms at rest. Vzz is the tensor's principal value of largest size. A coupling is the size of eQVzz/h, for the isotope's tabulated quadrupole moment Q (Stone, IAEA, INDC(NDS)-0833, 2021).", "The gradient at Ni is less sure than the known error says. In our repeats of gradients over 0.3 × 10²¹ V/m² that passed our other checks, our DFT code's and VASP's sizes differed by over a quarter at 17 of 48 sites of Ni and 12 of 44 of Ir, against 4% of all others.", "The remaining notes are on the crystal's structure and ground state.", "r²SCAN can give a metal moments that are too large, or that the real one lacks, and can choose the wrong order."], "caution": "Some of these results are doubtful; see the notes after them.", "structure": {"cell": {"a": 3.764, "c": 3.892}, "sites": [["Mn", "1a", 0, 0, 0], ["Ni", "2e", 0, 0.5, 0.5], ["Rh", "1c", 0.5, 0.5, 0], ["N", "1b", 0, 0, 0.5]], "relaxed_in": "r²SCAN", "starting_structure": "a calculated one from the Alexandria database"}, "values": {"sites": {"Mn": {"Vzz_1e21_V_per_m2": -6.27, "asymmetry": 0.0, "Vzz_axis": "along c (towards a neighbouring N)", "isotope": "55Mn", "quadrupole_coupling_size_MHz": 50.0, "highest_NQR_line_MHz": 15.0}, "Ni": {"Vzz_1e21_V_per_m2": 2.37, "asymmetry": 0.63, "isotope": "61Ni", "quadrupole_coupling_size_MHz": 9.28, "highest_NQR_line_MHz": 4.94}, "Rh": {"Vzz_1e21_V_per_m2": -1.02, "asymmetry": 0.0}, "N": {"Vzz_1e21_V_per_m2": -2.17, "asymmetry": 0.0, "isotope": "14N", "quadrupole_coupling_size_MHz": 1.07, "highest_NQR_line_MHz": 0.806}}}, "ground_state": {"method": "r²SCAN", "program": "our DFT code", "energy_above_hull_meV_per_atom": 89, "magnetic_order": "ferrimagnetic"}, "notes_on_the_results": {"notes": ["By Löwdin's projections, Mn's d orbitals hold 5.51 electrons, and dxy + dx²−y² − (dxz + dyz)/2 − dz² is +0.09, with z along the axis of Vzz. These counts move charge from anions to cations, so they compare only between sites with like neighbours, and to about 0.03 electron. A positive imbalance makes Vzz more positive, but uneven p orbitals, which aren't counted, often outweigh it.", "At Ni, Rh and N, a coarser mesh of k-points may change the gradient by up to a quarter, or by 0.04 × 10²¹ V/m² where it is small.", "The gradients are those of the magnetic state, whose order, uneven filling of the orbitals or slight distortion can give a site a gradient or an asymmetry that the structure's symmetry forbids. Where it makes a site's atoms differ, the largest is given. Vzz runs from −6.27 to −5.08 at Mn, from +1.33 to +2.37 at Ni, from −1.02 to −0.16 at Rh and from −2.17 to −1.64 at N. An NQR line leaves out the hyperfine field of that order, which would split it.", "The remaining notes are on the crystal's structure and ground state.", "In its magnetic order, a distortion shifts atoms by up to 0.02 Å, which is averaged out in the structure that is given.", "The ground state leaves out spin–orbit coupling, which is strong on Rh, and can change or remove the moments, and with them the order and any gap."]}, "run_times": {"this_property": ["Our DFT code, r²SCAN single point with electric field gradients, 2 runs (20 atoms, spin-polarised): 46 s (392 k-points) and 83 s (864 k-points) on 16 vCPUs (AMD EPYC).", "Our DFT code, r²SCAN single point (20 atoms, 392 k-points, spin-polarised): 99 s on 16 vCPUs (AMD EPYC).", "Together these used 61 vCPU-minutes."]}}